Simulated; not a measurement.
{"formula": "Ba2Bi2S5", "space_group": "C2/m", "property": "effective masses", "method": {"name": "r²SCAN+rVV10 without spin–orbit coupling or phonons, as the bare bands' conductivity masses, averaged over each edge's carriers at 300 K", "program": "The DFT code and BoltzTraP2 26.3.1", "known_error": "Without spin–orbit coupling, masses in compounds of Tl, Pb, Bi, Po or At can be far off, and in our tests on two lead chalcogenides were about four times the measured ones or more."}, "notes": ["A carrier's mass is the harmonic mean over directions.", "The distance to the next band is the least at one k-point, among the states within 0.1 eV of the edge.", "Spin–orbit coupling on its heavy atoms can change the masses markedly.", "Coordinates of k are in the reciprocal axes of the conventional cell.", "The remaining notes are on the crystal's structure and ground state.", "Without spin–orbit coupling, the gap in r²SCAN+rVV10 of a compound of Pb, Bi or Po can be far wider than the real one, as it is in PbTe and Bi₂Te₃.", "With spin–orbit coupling a gap in r²SCAN+rVV10 is usually too narrow, so it needn't be nearer the real one than the gap without."], "values": {"electron_mass_mₑ": 0.41, "electron_masses_by_direction_mₑ": {"at 9° from the normal to the bc plane": 0.18, "at 9° from c": 0.73, "along b": 2.4}, "electron_density_of_states_mass_mₑ": 0.81, "effective_density_of_conduction_states_at_300_K_per_cm3": 1.8e+19, "conduction_bottom_at": "zone-boundary point k = (1, 0, −0.5)", "distance_to_the_next_conduction_band_eV": 0.63, "hole_mass_mₑ": 0.47, "hole_masses_by_direction_mₑ": {"along c": 0.24, "along b": 0.47, "normal to the bc plane": 13}, "hole_density_of_states_mass_mₑ": 1.8, "effective_density_of_valence_states_at_300_K_per_cm3": 5.8e+19, "valence_top_at": "near k = (1, 0.48, −0.5)", "distance_to_the_next_valence_band_eV": 0.11}, "structure": {"cell": {"a": 14.515, "b": 5.364, "c": 8.436, "beta": 125.01}, "sites": [["Ba", "4i", 0.3808, 0, 0.7336], ["Bi", "4i", 0.1113, 0, 0.8082], ["S", "2a", 0, 0, 0], ["S", "4i", 0.122, 0, 0.492], ["S", "4i", 0.3553, 0, 0.0918]], "relaxed_in": "r²SCAN+rVV10", "starting_structure": "a calculated one from the Alexandria database"}, "ground_state": {"method": "r²SCAN+rVV10", "program": "dft", "energy_above_hull_meV_per_atom": 90, "magnetic_order": "none"}, "notes_on_the_results": {"notes": ["The valence band comes within 0.02 eV of its top at the zone-boundary point k = (0.5, 0.5, −0.5) too."]}, "run_times": {"this_property": ["r²SCAN+rVV10 single point with band energies, 6 runs (9 atoms, 45 k-points): from 8 s (bands at 59 k-points) to 19 s (bands at 320 k-points) on 16 vCPUs (AMD EPYC), summing to 81 s.", "r²SCAN+rVV10 single point with band energies (9 atoms, 45 k-points, bands at 1 k-point): 7 s on 4 vCPUs (AMD EPYC).", "BoltzTraP2, band interpolation and Boltzmann transport (9 atoms, 3 bands, 750 irreducible k-points): 30 s on 4 vCPUs (AMD EPYC).", "Together these used 24 vCPU-minutes."]}}